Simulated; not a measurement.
{"formula": "HfTiCSb", "space_group": "P-3m1", "property": "electric field gradients and quadrupole couplings", "method": {"name": "r²SCAN", "program": "dft", "known_error": "In our tests on 74 crystals, 83 quadrupole couplings of various elements lay typically 10% from the measured ones, and within 25% four times in five, though small ones can be far off."}, "notes": ["The gradients are for atoms at rest. Vzz is the tensor's principal value of largest size. A coupling is the size of eQVzz/h, for the isotope's tabulated quadrupole moment Q (Stone, IAEA, INDC(NDS)-0833, 2021). A site's number counts its element's sites in the structure's order.", "Spin–orbit coupling is left out, which can move the gradients at and beside Hf and Sb. In our tests it moved some heavy elements' by next to nothing, and Bi's in Bi₂Se₃ by over half."], "caution": "Some of these results are doubtful; see the notes after them.", "structure": {"cell": {"a": 3.335, "c": 13.399}, "sites": [["Hf", "2d", "1/3", "2/3", 0.0908], ["Ti", "2d", "1/3", "2/3", 0.4209], ["C", "1a", 0, 0, 0], ["C", "1b", 0, 0, 0.5], ["Sb", "2d", "1/3", "2/3", 0.7382]], "relaxed_in": "r²SCAN", "starting_structure": "a calculated one from the Open Quantum Materials Database"}, "values": {"sites": {"Hf": {"Vzz_1e21_V_per_m2": 7.72, "asymmetry": 0.0, "isotope": "177Hf", "quadrupole_coupling_size_MHz": 629, "highest_NQR_line_MHz": 135}, "Ti": {"Vzz_1e21_V_per_m2": 1.4, "asymmetry": 0.0, "isotope": "49Ti", "quadrupole_coupling_size_MHz": 8.33, "highest_NQR_line_MHz": 1.79}, "C1": {"Vzz_1e21_V_per_m2": 0.17, "asymmetry": 0.0}, "C2": {"Vzz_1e21_V_per_m2": 0.13, "asymmetry": 0.0}, "Sb": {"Vzz_1e21_V_per_m2": -21.0, "asymmetry": 0.0, "Vzz_axis": "along c", "isotope": "121Sb", "quadrupole_coupling_size_MHz": 276, "highest_NQR_line_MHz": 82.7}}}, "ground_state": {"method": "r²SCAN", "program": "dft", "energy_above_hull_meV_per_atom": 41, "magnetic_order": "none"}, "notes_on_the_results": {"notes": ["By Löwdin's projections, Sb's p orbital along the axis of Vzz holds 1.35 electrons, and the two across it 1.12 each on average. These counts move charge from anions to cations, so they compare only between sites with like neighbours, and to about 0.03 electron. In our tests such counts followed large changes of a gradient, but not always those of about 10%.", "At Hf, Ti, C1 and C2, a coarser mesh of k-points may change the gradient by up to a quarter, or by 0.04 × 10²¹ V/m² where it is small."]}, "run_times": {"this_property": ["r²SCAN single point with electric field gradients, 2 runs (8 atoms): 19 s (1,805 k-points) and 24 s (3,456 k-points) on 16 vCPUs (Intel Xeon).", "r²SCAN single point (8 atoms, 900 k-points): 42 s on 4 vCPUs (Intel Xeon).", "Together these used 14 vCPU-minutes."]}}